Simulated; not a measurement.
{"material": "amorphous Si₇₅Al₂₅ oxide", "family": "silicate glasses and oxynitrides", "design": {"base": "Si", "second": "Al", "second_percent": 25, "third": null, "third_percent": 0, "fourth": null, "fourth_percent": 0, "nitrogen": 0}, "nominal_atomic_percent": {"Al": 8.7, "O": 65.22, "Si": 26.09}, "method": "One cell of this glass, which learned potentials quenched from the melt and DFT then relaxed. One cell's values scatter about the glass's. Springs kept the hot anions from pairing. So fast a quench leaves more disorder than a real glass has, and the composition may really crystallise or unmix. VASP then calculated the cells in r²SCAN+rVV10 at one k-point, without spin. A cell counts as relaxed if no force is over 0.15 eV/Å. A learned potential proposes how the ions follow a strain or a field, and directions in which it slides are pinned. That can leave one cell's modulus a fifth too high. The moduli are Voigt's averages, an upper bound. Neighbours are counted within 1.32 times the cation's usual distance to its three nearest anions, and their means are over the cations. The mean bond length averages each kind of bond's median. The formation energy is from the elements' crystals and molecules, whose runs had their own cutoff and k-meshes, with no correction. The electrons' responses are plain r²SCAN's. The spectrum is of independent electrons on a finer mesh, with the empty bands raised by HSE06's shift. Tauc's line is fitted where α is 30,000 to 200,000 per cm, and no gap is given where it ends well below the cells' lowest transitions. The index is at 633 nm, from ε∞ in a finite field, with that spectrum's dispersion.", "check_against_measurements": {"summary": "Against measurements on dense films and bulk glasses of oxides and oxynitrides, this method's mean error, and its root-mean-square error in a change, were: density 1% low and 5% (45 cases); Young's modulus 18% low and 21% (29 cases); index 1% high and 3% (34 cases); dielectric constant κ 3% low and 37% (76 cases); Tauc gap 13% low and 23% (31 cases, and 1 with no value). Over amorphous materials of all sorts, they were 1% high and 2% for 50 bond lengths, and 1% high and 13% for 53 coordination numbers. No formation energy or thermal conductivity was compared.", "properties": {"density": {"bar": "met", "least_change_taken_as_resolved": "12%"}, "Young's modulus": {"bar": "missed, with an error in a change of 21% (23% among films), against a bar of 11% and 64% for predicting no change", "least_change_taken_as_resolved": "26%"}, "refractive index": {"bar": "missed, with an error in a change of 4.1% among films, against a bar of 3.5% and 19% for predicting no change", "least_change_taken_as_resolved": "7%"}, "dielectric constant κ": {"bar": "missed, with an error in a change of 37% (45% among films), against a bar of 15% and 90% for predicting no change", "least_change_taken_as_resolved": "45%"}, "Tauc gap": {"bar": "missed, with an error in a change of 23%, against a bar of 9% and 39% for predicting no change", "least_change_taken_as_resolved": "26%"}, "mean bond length": {"bar": "missed, with an error in a change of 2.7% among films, against a bar of 2% and 22% for predicting no change", "least_change_taken_as_resolved": "4%"}, "mean coordination number": {"bar": "missed, with an error in a change of 13% (15% among films), against a bar of 10% and 69% for predicting no change", "least_change_taken_as_resolved": "17%"}}}, "atoms_in_the_cell": {"Al": 8, "O": 64, "Si": 26}, "density_g_per_cm3": 2.236, "youngs_modulus_gpa": 69.989, "mean_coordination": 3.971, "mean_bond_length_angstrom": 1.644, "formation_energy_ev_per_atom": -2.991, "bulk_modulus_gpa": 38.215, "shear_modulus_gpa": 29.29, "failures": [], "structure_from_the_learned_potential": {"cubic_cell_side_angstrom": 11.372, "positions_angstrom": {"Al": [[9.462, 10.978, 11.067], [7.419, 7.507, 7.253], [3.171, 6.016, 6.866], [1.97, 3.734, 6.44], [9.873, 6.968, 0.767], [3.023, 7.291, 9.739], [10.401, 3.063, 2.254], [2.696, 0.914, 7.446]], "O": [[6.967, 6.0, 7.963], [2.6, 8.926, 10.146], [3.684, 11.331, 10.624], [9.563, 7.408, 10.516], [1.337, 2.134, 7.0], [10.494, 8.84, 6.047], [5.569, 0.91, 0.748], [6.909, 7.853, 10.278], [8.616, 3.559, 9.924], [8.85, 8.162, 8.16], [10.047, 1.701, 3.185], [4.147, 10.025, 8.332], [11.078, 11.164, 10.307], [6.352, 6.235, 0.902], [7.07, 1.451, 2.801], [2.352, 8.329, 1.684], [1.922, 11.134, 8.715], [9.46, 10.248, 1.299], [10.911, 10.938, 4.536], [8.356, 0.306, 4.704], [11.282, 7.448, 1.54], [7.298, 3.026, 0.723], [5.489, 6.751, 4.999], [3.822, 2.07, 8.097], [5.09, 3.088, 2.132], [3.333, 0.308, 5.977], [11.089, 6.841, 7.603], [8.776, 4.166, 7.44], [6.165, 8.605, 7.609], [4.24, 8.938, 5.891], [1.539, 6.419, 9.648], [8.971, 5.566, 1.287], [3.735, 4.26, 6.735], [3.583, 1.704, 3.804], [3.833, 10.507, 1.791], [8.298, 7.899, 1.642], [10.31, 1.822, 5.742], [1.672, 6.242, 3.114], [4.466, 6.658, 10.425], [0.004, 4.3, 2.8], [4.248, 8.363, 3.363], [6.124, 3.543, 7.828], [4.99, 8.458, 0.799], [3.671, 7.375, 7.96], [10.857, 4.794, 9.125], [11.13, 0.112, 7.54], [7.349, 5.94, 3.333], [5.624, 0.037, 4.482], [9.458, 8.952, 3.653], [1.546, 4.147, 4.879], [10.462, 2.439, 8.347], [6.997, 4.72, 5.626], [0.682, 8.609, 3.815], [8.584, 1.068, 10.935], [11.326, 9.186, 8.557], [8.58, 9.887, 10.057], [7.954, 7.202, 5.638], [5.145, 2.209, 5.818], [2.604, 3.865, 2.527], [1.616, 5.174, 7.442], [10.005, 2.968, 0.638], [3.009, 6.762, 5.341], [3.098, 1.598, 1.253], [7.268, 10.133, 2.852]], "Si": [[4.204, 7.711, 4.819], [6.992, 6.167, 4.875], [3.573, 2.602, 2.452], [4.045, 0.371, 0.771], [4.612, 8.749, 7.44], [8.424, 8.34, 9.891], [5.685, 7.297, 11.237], [4.773, 2.991, 7.173], [1.131, 7.655, 2.54], [8.639, 2.615, 11.25], [9.648, 3.783, 8.737], [9.888, 0.833, 4.502], [7.061, 0.127, 3.724], [10.766, 9.317, 4.507], [0.551, 5.841, 8.551], [6.276, 2.129, 1.569], [7.662, 6.316, 1.823], [1.452, 4.663, 3.359], [11.077, 1.652, 7.119], [3.86, 8.889, 1.885], [4.418, 0.998, 5.002], [3.144, 10.28, 9.57], [10.439, 8.293, 7.546], [7.224, 4.605, 7.241], [8.626, 9.388, 2.341], [0.23, 10.734, 8.895]]}}, "structure_relaxed_by_dft": {"cubic_cell_side_angstrom": 11.352, "positions_angstrom": {"Al": [[9.435, 10.966, 11.047], [7.405, 7.504, 7.227], [3.156, 6.01, 6.846], [1.964, 3.723, 6.443], [9.859, 6.96, 0.764], [3.024, 7.276, 9.718], [10.388, 3.044, 2.238], [2.676, 0.912, 7.442]], "O": [[6.935, 6.003, 7.938], [2.606, 8.907, 10.133], [3.686, 11.315, 10.602], [9.556, 7.394, 10.49], [1.321, 2.129, 6.995], [10.478, 8.827, 6.032], [5.575, 0.922, 0.749], [6.905, 7.843, 10.256], [8.586, 3.567, 9.917], [8.836, 8.142, 8.138], [10.008, 1.694, 3.171], [4.134, 10.019, 8.308], [11.056, 11.146, 10.311], [6.348, 6.207, 0.887], [7.047, 1.435, 2.824], [2.357, 8.317, 1.673], [1.909, 11.114, 8.71], [9.423, 10.231, 1.289], [10.9, 10.925, 4.521], [8.341, 0.282, 4.713], [11.258, 7.46, 1.537], [7.316, 3.033, 0.769], [5.489, 6.748, 4.997], [3.803, 2.065, 8.082], [5.088, 3.095, 2.142], [3.3, 0.303, 5.97], [11.074, 6.824, 7.581], [8.766, 4.189, 7.434], [6.156, 8.605, 7.58], [4.224, 8.938, 5.864], [1.535, 6.418, 9.637], [8.973, 5.543, 1.274], [3.731, 4.259, 6.73], [3.581, 1.681, 3.784], [3.844, 10.497, 1.782], [8.287, 7.871, 1.636], [10.281, 1.821, 5.735], [1.658, 6.235, 3.104], [4.466, 6.638, 10.394], [11.348, 4.279, 2.805], [4.264, 8.344, 3.341], [6.122, 3.526, 7.82], [4.995, 8.442, 0.786], [3.664, 7.371, 7.935], [10.833, 4.794, 9.127], [11.093, 0.11, 7.542], [7.336, 5.912, 3.318], [5.606, 0.01, 4.501], [9.447, 8.934, 3.64], [1.545, 4.15, 4.885], [10.427, 2.44, 8.34], [6.983, 4.702, 5.614], [0.698, 8.604, 3.811], [8.55, 1.071, 10.908], [11.31, 9.166, 8.547], [8.578, 9.875, 10.017], [7.954, 7.179, 5.62], [5.125, 2.202, 5.804], [2.601, 3.864, 2.535], [1.612, 5.163, 7.437], [10.017, 2.949, 0.618], [3.002, 6.753, 5.321], [3.098, 1.611, 1.236], [7.241, 10.094, 2.859]], "Si": [[4.2, 7.701, 4.8], [6.984, 6.147, 4.86], [3.568, 2.602, 2.448], [4.05, 0.383, 0.764], [4.6, 8.745, 7.412], [8.417, 8.326, 9.863], [5.683, 7.276, 11.207], [4.765, 2.985, 7.165], [1.134, 7.652, 2.532], [8.629, 2.615, 11.236], [9.625, 3.788, 8.735], [9.865, 0.831, 4.496], [7.039, 0.105, 3.739], [10.755, 9.304, 4.495], [0.549, 5.831, 8.544], [6.276, 2.132, 1.589], [7.656, 6.282, 1.809], [1.444, 4.658, 3.363], [11.044, 1.65, 7.115], [3.865, 8.879, 1.87], [4.396, 0.982, 4.999], [3.139, 10.264, 9.555], [10.424, 8.277, 7.53], [7.207, 4.6, 7.231], [8.603, 9.364, 2.335], [0.224, 10.714, 8.895]]}}, "run_times": ["melt and quench on the learned potential PET-MAD-S 1.6, 6 runs (98 to 103 atoms): 2,923 to 7,748 s each on 4 vCPUs (AMD EPYC, Intel Xeon).", "r²SCAN+rVV10 relaxation in VASP, 6 runs (98 to 103 atoms): 267 to 566 s each on 16 vCPUs (AMD EPYC, Intel Xeon).", "r²SCAN response to a field in VASP, 4 runs (98 to 103 atoms): 607 to 1,367 s each on 16 vCPUs (AMD EPYC, Intel Xeon).", "r²SCAN+rVV10 force constants in VASP, 4 runs (98 to 103 atoms): 367 to 685 s each on 16 vCPUs (AMD EPYC, Intel Xeon).", "r²SCAN+rVV10 elastic constants in VASP, 6 runs (98 to 103 atoms): 720 to 967 s each on 16 vCPUs (AMD EPYC, Intel Xeon).", "HSE06 levels in VASP, 4 runs (98 to 103 atoms): 103 to 163 s each on 16 vCPUs (AMD EPYC, Intel Xeon).", "r²SCAN optical spectrum in VASP, 4 runs (98 to 103 atoms): 388 to 460 s each on 16 vCPUs (Intel Xeon).", "r²SCAN response to a field in VASP (again, by damped steps, as the Born charges had missed their sum rule), 3 runs (98 to 103 atoms): 892 to 2,773 s each on 16 vCPUs (AMD EPYC, Intel Xeon)."]}